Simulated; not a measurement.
{"formula": "ZrIrB4", "space_group": "Pbam", "property": "Mössbauer parameters", "of": {"nucleus": "193Ir"}, "method": {"name": "r²SCAN", "program": "dft", "known_error": "These runs use's own PAW data, which differ from the ground state's."}, "notes": ["Spin–orbit coupling is left out, which can move the gradients at and beside Ir. In our tests it moved some heavy elements' by next to nothing, and Bi's in Bi₂Se₃ by over half."], "structure": {"cell": {"a": 5.902, "b": 11.449, "c": 3.437}, "sites": [["Zr", "4g", 0.1287, 0.1476, 0], ["Ir", "4g", 0.1415, 0.4016, 0], ["B", "4h", 0.0303, 0.6932, 0.5], ["B", "4h", 0.1171, 0.5473, 0.5], ["B", "4h", 0.1299, 0.968, 0.5], ["B", "4h", 0.1989, 0.8121, 0.5]], "relaxed_in": "r²SCAN", "starting_structure": "a calculated one from the Alexandria database"}, "values": {"sites": {"Ir": {"isomer_shift_mm_per_s": -0.31, "quadrupole_splitting_mm_per_s": 0.33, "Vzz_1e21_V_per_m2": 2.08, "asymmetry": 0.45, "Vzz_axis": "at 52° to its shortest bond (to B)"}}}, "ground_state": {"method": "r²SCAN", "program": "dft", "energy_above_hull_meV_per_atom": 68, "magnetic_order": "none"}, "notes_on_the_results": {"notes": ["The parameters are for atoms at rest. Velocities are for the γ ray of 73 keV. The splitting has the sign of eQVzz, for the ground level's tabulated quadrupole moment Q of +751 mb (Stone, IAEA, INDC(NDS)-0833, 2021).", "At Ir, a coarser mesh of k-points changes the quadrupole splitting by 0.03 mm/s.", "By Löwdin's projections in the DFT code, Ir's d orbitals hold 7.75 electrons, and dxy + dx²−y² − (dxz + dyz)/2 − dz² is −0.10, with z along the axis of Vzz. These counts move charge from anions to cations, so they compare only between sites with like neighbours, and to about 0.03 electron. A positive imbalance makes Vzz more positive, but uneven p orbitals, which aren't counted, often outweigh it.", "The isomer shift is against Ir metal, from the density at the nucleus by a straight line that is fitted to the measured shifts of 7 sites. So few sites make the known error itself unsure, and five of them are complex ions, which we calculated in salts of our own choice."]}, "run_times": {"this_property": ["r²SCAN single point with electric field gradients (24 atoms, 832 k-points): 79 s on 4 vCPUs (Intel Xeon).", "r²SCAN single point with electric field gradients on a coarser k-mesh as a check (24 atoms, 360 k-points): 83 s on 4 vCPUs (Intel Xeon).", "r²SCAN single point (24 atoms, 360 k-points): 12 s on 16 vCPUs (AMD EPYC).", "Together these used 14 vCPU-minutes."]}}